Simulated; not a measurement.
{"formula": "MgIrSb", "space_group": "F-43m", "property": "optical response and colour of a metal", "method": {"name": "r²SCAN", "program": "dft", "known_error": "In our tests on 21 metals, its reflectance near 633 nm missed the measured one by 4 percentage points in the median, but by 19 to 28 in copper, TiN and AuAl₂, and in an earlier test by 38 in VN."}, "notes": ["The spectrum is that of independent particles, without local fields or spin–orbit coupling. The free electrons' damping isn't calculated, but taken as 0.1 eV. The transitions between bands are smeared by 0.1 eV, and their lifetimes, which would smooth peaks and dips, are left out.", "A reflectance is a flat surface's at normal incidence, and the colour is that of its mirror reflection in daylight. They and ε are means over polarisations. The film is free-standing and has that mean ε, and the sunlight is AM1.5G. The sphere is far smaller than the wavelength, and a value for a range is a mean over photon energy. The dip is the lowest clear local minimum from 390 to 750 nm, and its place is only rough.", "The lowest plasmon is taken as the first energy at which ε₁ rises through zero with an ε₂ under 2, or under 5 if that zero is sharp. The strongest peak of energy loss can lie far higher."], "caution": "The crystal's structure or ground state is in some doubt; see the notes after the results.", "structure": {"cell": {"a": 6.217}, "sites": [["Mg", "4a", 0, 0, 0], ["Ir", "4c", 0.25, 0.25, 0.25], ["Sb", "4b", 0.5, 0.5, 0.5]], "relaxed_in": "r²SCAN", "starting_structure": "a calculated one, made by putting other elements into a structure from the Materials Project or the Crystallography Open Database and relaxing it with the learned potential PET-OMat"}, "values": {"unscreened_plasma_energy_of_free_electrons_eV": 6.51, "lowest_plasmon_eV": 3.36, "interband_onset_eV": null, "width_of_clear_window_above_plasmon_eV": 0.0, "reflectance_percent": {"450 nm": 50, "550 nm": 47, "633 nm": 45, "650 nm": 47}, "permittivity_at_633_nm": {"ε1": -1.9, "ε2": 8.3}, "dip_in_reflectance": {"wavelength_nm": 610, "reflectance_percent": 44}, "interband_ε2": {"0.5 eV": 18, "0.75 eV": 21, "1 eV": 22, "1.25 eV": 11, "1.5 eV": 6.0, "2 eV": 8.4, "3 eV": 6.9, "5 eV": 5.3}, "plasmonic_quality_−ε1/ε2_at_633_nm": 0.23, "colour_CIELAB": {"L*": 74, "a*": -2, "b*": -3, "C*": 4}, "sunlight_absorbed_by_an_opaque_piece_percent": 35, "daylight_through_a_10_nm_film_percent": 39, "absorption_of_a_small_sphere_in_water_um2_per_um3": {"400 to 700 nm": 30, "700 to 1350 nm": 6.8}, "mean_interband_ε2_from_800_to_2500_nm": 16}, "ground_state": {"method": "r²SCAN", "program": "dft", "energy_above_hull_meV_per_atom": 12, "magnetic_order": "none"}, "notes_on_the_results": {"notes": ["With the transitions between bands, the lowest plasmon lies at 3.36 eV, where the mean ε₁ rises through zero and ε₂, with the free electrons' part, is 2.5. With such a loss a zero counts only if its width is under a fifth of its energy, and this one's width is 0.34 eV.", "Up to 8 eV, the mean ε₂ of the transitions between bands has 5 peaks, of which the lowest in energy and the most prominent are 23 at 0.9 eV, 11 at 2.3 eV, 7.6 at 4.4 eV and 14 at 7.4 eV. It is already over 1 at 0.3 eV, the lowest energy that is looked at, so no onset is given. It is over 1 at the plasmon, so no clear window, in which it would stay under 1, opens there.", "Between 0.5 and 5 eV, a small sphere of it in water absorbs with its most prominent peak at 3.20 eV, where its cross-section for each volume is 93 μm² per μm³ and ε is −2.4 + 3.3i. The sphere's plasmon needs ε₁ near −3.5 and a small ε₂.", "The remaining notes are on the crystal's structure and ground state.", "The crystal lies 12 meV per atom above another structure of this formula, one from our own calculations in space group Fm-3m."]}, "run_times": {"this_property": ["r²SCAN single point with independent-particle optics (3 atoms, 1,024 k-points, 24 empty bands, k·p interpolation between the k-points): 28 s on 4 vCPUs (AMD EPYC)."]}}